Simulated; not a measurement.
{"formula": "Cs4(HSeO4)2(H3AsO4)(SeO4)", "space_group": "P2_1", "property": "electric field gradients and quadrupole couplings", "method": {"name": "r²SCAN", "program": "dft", "known_error": "In our tests on 74 crystals, 83 quadrupole couplings of various elements lay typically 10% from the measured ones, and within 25% four times in five, though small ones can be far off."}, "notes": ["The gradients are for atoms at rest. Vzz is the tensor's principal value of largest size. A coupling is the size of eQVzz/h, for the isotope's tabulated quadrupole moment Q (Stone, IAEA, INDC(NDS)-0833, 2021). A site's number counts its element's sites in the structure's order.", "Our tests had no ²H. Where water or a CH₃, NH₃ or NH₄ group turns, a measured coupling is an average, and can be far smaller.", "The remaining notes are on the crystal's structure and ground state.", "The gap in r²SCAN is typically 20 to 30% too narrow, by our tests."], "caution": "Some of these results are doubtful; see the notes after them.", "structure": {"cell": {"a": 5.938, "b": 13.9, "c": 11.968, "beta": 96.19}, "sites": [["Cs", "2a", 0.2058, 0, 0.4074], ["Cs", "2a", 0.2231, 0.2565, 0.1364], ["Cs", "2a", 0.2835, 0.0174, 0.8626], ["Cs", "2a", 0.2924, 0.2786, 0.5841], ["H", "2a", 0.1297, 0.6782, 0.3231], ["H", "2a", 0.1096, 0.9192, 0.0887], ["H", "2a", 0.2301, 0.6428, 0.0203], ["H", "2a", 0.3678, 0.6028, 0.6838], ["H", "2a", 0.404, 0.3257, 0.8924], ["As", "2a", 0.2533, 0.7696, 0.1426], ["Se", "2a", 0.2251, 0.7544, 0.6487], ["Se", "2a", 0.2468, 0.5099, 0.8683], ["Se", "2a", 0.2723, 0.5262, 0.3579], ["O", "2a", 0.0207, 0.2014, 0.3574], ["O", "2a", 0.0324, 0.0153, 0.1331], ["O", "2a", 0.0666, 0.6174, 0.3537], ["O", "2a", 0.1431, 0.6648, 0.0853], ["O", "2a", 0.184, 0.7831, 0.2708], ["O", "2a", 0.1574, 0.858, 0.0499], ["O", "2a", 0.2063, 0.4606, 0.2468], ["O", "2a", 0.2448, 0.4719, 0.4755], ["O", "2a", 0.2858, 0.8133, 0.7653], ["O", "2a", 0.2643, 0.8146, 0.5365], ["O", "2a", 0.3411, 0.4182, 0.9475], ["O", "2a", 0.3152, 0.4974, 0.7394], ["O", "2a", 0.3593, 0.6097, 0.9243], ["O", "2a", 0.4279, 0.6622, 0.6493], ["O", "2a", 0.4589, 0.2612, 0.8641], ["O", "2a", 0.4851, 0.0808, 0.6441]], "relaxed_in": "r²SCAN", "starting_structure": "a calculated one from the Materials Project"}, "values": {"sites": {"Cs1": {"Vzz_1e21_V_per_m2": -5.37, "asymmetry": 0.43, "isotope": "133Cs", "quadrupole_coupling_size_MHz": 0.446, "highest_NQR_line_MHz": 0.094}, "Cs2": {"Vzz_1e21_V_per_m2": -1.9, "asymmetry": 0.76, "isotope": "133Cs", "quadrupole_coupling_size_MHz": 0.157, "highest_NQR_line_MHz": 0.032}, "Cs3": {"Vzz_1e21_V_per_m2": -2.33, "asymmetry": 0.12, "isotope": "133Cs", "quadrupole_coupling_size_MHz": 0.193, "highest_NQR_line_MHz": 0.041}, "Cs4": {"Vzz_1e21_V_per_m2": -5.68, "asymmetry": 0.6, "isotope": "133Cs", "quadrupole_coupling_size_MHz": 0.471, "highest_NQR_line_MHz": 0.097}, "H1": {"Vzz_1e21_V_per_m2": 2.53, "asymmetry": 0.18, "isotope": "2H", "quadrupole_coupling_size_MHz": 0.175, "highest_NQR_line_MHz": 0.139}, "H2": {"Vzz_1e21_V_per_m2": 2.09, "asymmetry": 0.13, "isotope": "2H", "quadrupole_coupling_size_MHz": 0.145, "highest_NQR_line_MHz": 0.113}, "H3": {"Vzz_1e21_V_per_m2": 2.04, "asymmetry": 0.2, "isotope": "2H", "quadrupole_coupling_size_MHz": 0.141, "highest_NQR_line_MHz": 0.113}, "H4": {"Vzz_1e21_V_per_m2": 2.64, "asymmetry": 0.18, "isotope": "2H", "quadrupole_coupling_size_MHz": 0.182, "highest_NQR_line_MHz": 0.145}, "H5": {"Vzz_1e21_V_per_m2": 2.07, "asymmetry": 0.14, "isotope": "2H", "quadrupole_coupling_size_MHz": 0.143, "highest_NQR_line_MHz": 0.112}, "As": {"Vzz_1e21_V_per_m2": -9.16, "asymmetry": 0.12, "Vzz_axis": "towards a neighbouring O", "isotope": "75As", "quadrupole_coupling_size_MHz": 68.9, "highest_NQR_line_MHz": 34.5}, "Se1": {"Vzz_1e21_V_per_m2": 12.2, "asymmetry": 0.09}, "Se2": {"Vzz_1e21_V_per_m2": -1.05, "asymmetry": 0.64}, "Se3": {"Vzz_1e21_V_per_m2": 12.1, "asymmetry": 0.08}, "O1": {"Vzz_1e21_V_per_m2": 17.4, "asymmetry": 0.11, "isotope": "17O", "quadrupole_coupling_size_MHz": 10.8, "highest_NQR_line_MHz": 3.23}, "O2": {"Vzz_1e21_V_per_m2": 16.8, "asymmetry": 0.16, "isotope": "17O", "quadrupole_coupling_size_MHz": 10.4, "highest_NQR_line_MHz": 3.1}, "O3": {"Vzz_1e21_V_per_m2": 14.3, "asymmetry": 1.0, "isotope": "17O", "quadrupole_coupling_size_MHz": 8.88, "highest_NQR_line_MHz": 2.35}, "O4": {"Vzz_1e21_V_per_m2": 12.4, "asymmetry": 0.89, "isotope": "17O", "quadrupole_coupling_size_MHz": 7.7, "highest_NQR_line_MHz": 2.07}, "O5": {"Vzz_1e21_V_per_m2": 13.9, "asymmetry": 0.17, "isotope": "17O", "quadrupole_coupling_size_MHz": 8.63, "highest_NQR_line_MHz": 2.58}, "O6": {"Vzz_1e21_V_per_m2": 12.8, "asymmetry": 0.91, "isotope": "17O", "quadrupole_coupling_size_MHz": 7.9, "highest_NQR_line_MHz": 2.12}, "O7": {"Vzz_1e21_V_per_m2": 17.7, "asymmetry": 0.08, "isotope": "17O", "quadrupole_coupling_size_MHz": 11.0, "highest_NQR_line_MHz": 3.29}, "O8": {"Vzz_1e21_V_per_m2": 17.7, "asymmetry": 0.1, "isotope": "17O", "quadrupole_coupling_size_MHz": 11.0, "highest_NQR_line_MHz": 3.28}, "O9": {"Vzz_1e21_V_per_m2": 17.7, "asymmetry": 0.07, "isotope": "17O", "quadrupole_coupling_size_MHz": 11.0, "highest_NQR_line_MHz": 3.29}, "O10": {"Vzz_1e21_V_per_m2": 17.7, "asymmetry": 0.1, "isotope": "17O", "quadrupole_coupling_size_MHz": 11.0, "highest_NQR_line_MHz": 3.28}, "O11": {"Vzz_1e21_V_per_m2": 17.0, "asymmetry": 0.18, "isotope": "17O", "quadrupole_coupling_size_MHz": 10.5, "highest_NQR_line_MHz": 3.13}, "O12": {"Vzz_1e21_V_per_m2": 17.1, "asymmetry": 0.14, "isotope": "17O", "quadrupole_coupling_size_MHz": 10.6, "highest_NQR_line_MHz": 3.17}, "O13": {"Vzz_1e21_V_per_m2": 16.9, "asymmetry": 0.17, "isotope": "17O", "quadrupole_coupling_size_MHz": 10.4, "highest_NQR_line_MHz": 3.11}, "O14": {"Vzz_1e21_V_per_m2": -14.5, "asymmetry": 0.97, "isotope": "17O", "quadrupole_coupling_size_MHz": 8.95, "highest_NQR_line_MHz": 2.38}, "O15": {"Vzz_1e21_V_per_m2": 12.2, "asymmetry": 0.94, "isotope": "17O", "quadrupole_coupling_size_MHz": 7.56, "highest_NQR_line_MHz": 2.02}, "O16": {"Vzz_1e21_V_per_m2": 17.4, "asymmetry": 0.11, "isotope": "17O", "quadrupole_coupling_size_MHz": 10.8, "highest_NQR_line_MHz": 3.23}}}, "ground_state": {"method": "r²SCAN", "program": "dft", "energy_above_hull_meV_per_atom": 0, "magnetic_order": "none"}, "notes_on_the_results": {"notes": ["Among the atoms of As, Vzz lies along 2 different directions.", "By Löwdin's projections, As's p orbital along the axis of Vzz holds 0.64 electrons, and the two across it 0.66 each on average. These counts move charge from anions to cations, so they compare only between sites with like neighbours, and to about 0.03 electron. In our tests an imbalance of under 0.2 electron followed the gradient poorly.", "Where the asymmetry is near 1, Vzz's sign and axis say little.", "The remaining notes are on the crystal's structure and ground state.", "The crystal's relaxation moved far from the starting structure."]}, "run_times": {"this_property": ["r²SCAN single point with electric field gradients (58 atoms, 40 k-points): 56 s on 16 vCPUs (AMD EPYC).", "r²SCAN single point (58 atoms, 40 k-points): 69 s on 16 vCPUs (AMD EPYC).", "Together these used 33 vCPU-minutes."]}}